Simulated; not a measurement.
{"formula": "MgP4O11", "space_group": "P2_1/c", "property": "orbital make-up of the electronic states", "method": {"name": "r²SCAN, with Löwdin's projections of the states", "program": "our DFT code", "known_error": "In our tests on 61 crystals, our DFT code and VASP agreed within 0.05 eV on a centre and 1 point on a share nine times in ten, but another choice of orbitals often changes a share by 10 to 60% of itself, and typically moves a centre by 0.1 eV, or by 0.3 for an early metal's d and 0.7 for a metal's p."}, "notes": ["Our DFT code projects the states on free atoms' orbitals, made orthogonal by Löwdin's method, and our own script averages over energy, so counts and shares are approximate.", "A shell's centre is the mean energy of the middle 80% of its filled states, over all its element's atoms, and its marks are the means around their 10% and 90% points. Its count includes its share of the bonds, so a formally empty shell has one too.", "Energies are from the valence-band top, and states are counted down to −12 eV. A shell may have gaps between its marks, so its centre is a mean and needn't be a level. Weight in a distant band can pull a mark far out, and the centre too.", "The shares of the highest filled and the lowest empty state are means over any states that are degenerate with them. Those within 0.3 eV can differ, since a flatter band nearby can outweigh that state.", "The remaining notes are on the crystal's structure and ground state.", "The gap in r²SCAN is typically 20 to 30% too narrow, by our tests."], "caution": "Some of these results are doubtful; see the notes after them.", "structure": {"cell": {"a": 5.367, "b": 22.275, "c": 7.466, "beta": 110.93}, "sites": [["Mg", "4e", 0.0012, 0.114, 0.1343], ["P", "4e", 0.306, 0.5712, 0.8062], ["P", "4e", 0.3296, 0.1788, 0.5565], ["P", "4e", 0.3962, 0.5358, 0.2013], ["P", "4e", 0.4018, 0.1947, 0.9704], ["O", "4e", 0.0749, 0.5741, 0.6291], ["O", "4e", 0.095, 0.1559, 0.4023], ["O", "4e", 0.1946, 0.1811, 0.0504], ["O", "4e", 0.2101, 0.5467, 0.3011], ["O", "4e", 0.2281, 0.5448, 0.9723], ["O", "4e", 0.2599, 0.1941, 0.737], ["O", "4e", 0.344, 0.6624, 0.4775], ["O", "4e", 0.3442, 0.066, 0.2529], ["O", "4e", 0.4211, 0.6357, 0.8775], ["O", "4e", 0.4425, 0.0367, 0.7013], ["O", "4e", 0.4714, 0.2343, 0.5058]], "relaxed_in": "r²SCAN", "starting_structure": "a measured one from the Crystallography Open Database"}, "values": {"filled_shells": {"P 3p": {"electrons_per_atom": 1.1, "centre_eV": -5.94, "lower_mark_eV": -10.1, "upper_mark_eV": -1.7}, "O 2p": {"electrons_per_atom": 5.0, "centre_eV": -3.09, "lower_mark_eV": -7.5, "upper_mark_eV": -0.6}}, "shares_within_0.3_eV_of_the_valence_band_top_percent": {"O 2p": 96, "P 3p": 1, "the rest": 2}, "shares_within_0.3_eV_of_the_conduction_band_bottom_percent": {"O 2p": 7, "P 3p": 2, "the rest": 91}, "shares_of_the_highest_filled_state_percent": {"O 2p": 97, "P 3p": 1, "the rest": 2}, "shares_of_the_lowest_empty_state_percent": {"O 2p": 6, "P 3p": 1, "the rest": 93}}, "ground_state": {"method": "r²SCAN", "program": "our DFT code", "energy_above_hull_meV_per_atom": 0, "magnetic_order": "none"}, "notes_on_the_results": {"notes": ["What a shell has below the lowest energy that is counted, as in the 2s bands of N, O and F, is left out, so its count can be short. That limit may run through a band here, so the marks and centres of P 3p may depend on it.", "The rest of the states lies in shells that aren't named, such as most elements' outer s, or in no orbital, as between the atoms. At the conduction-band bottom it is so large that the named shells are a poor description. Most metals' empty p shells aren't projected on, so their neighbours' counts and shares take in part of that weight."]}, "run_times": {"this_property": ["Our DFT code, r²SCAN single point with density of states (64 atoms, 60 k-points, 264-point k-mesh for the density of states): 3.9 min on 16 vCPUs (AMD EPYC)."]}}